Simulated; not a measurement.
{"formula": "CaLa3Ru", "space_group": "Cm", "property": "relaxed structure and formation energy", "method": {"name": "r²SCAN", "program": "dft", "known_error": "On alloys and other crystals with few anions or none in our tests, it missed measured formation enthalpies by 0.05 eV per atom and volumes by 1.5% on average. Its competing phases and elements may have used any of our builds. Put on one zero, their energies agreed within 0.13 meV per atom in nine of ten, but about one magnetic run in fifty ended in another state."}, "notes": ["A learned potential took the relaxation's first steps, and DFT finished it. No distortion of lower symmetry was looked for, except any that an order of spins or orbitals brings, so the crystal may be unstable against one.", "The hull is built from a list of measured and predicted phases of these elements, in the same method. Most of those were relaxed by a learned potential and then loosely by DFT, which in a few left the potential's cell as it was.", "In our tests the cohesive energies of 22 transition metals missed by 0.4 eV per atom on average, and a compound carries its elements' errors in proportion.", "The states at the Fermi level are averaged over about 0.1 eV.", "A label such as Ca1 counts that element's sites, in the structure's order.", "The formation energy is relative to fcc Ca, double hcp La and hcp Ru.", "Our list of phases has no other structure of this formula, so none was compared."], "values": {"formation_energy_eV_per_atom": -0.176, "energy_above_hull_meV_per_atom": 42, "cohesive_energy_eV_per_atom": 4.21, "band_gap_eV": 0.0, "states_at_fermi_level_per_eV_per_atom": 0.89, "unenhanced_sommerfeld_coefficient_mJ_per_K2_per_mol_of_atoms": 2.11, "density_g_per_cm3": 5.09, "volume_Å3_per_atom": 36.4, "magnetic_order": "none", "dimensions_of_bonding": 3, "is_polar": true, "nearest_neighbours_Å": {"La–Ru": 2.64, "Ca–Ru": 3.01, "Ca–Ca": 3.94}, "neighbours": {"Ca1": "1 Ru at 3.01 Å and 1 Ca at 3.94 Å", "Ca2": "1 Ca at 3.94 Å and 11 La at 4.00 to 4.03 Å [cuboctahedron]", "La1": "1 Ru at 2.73 Å, 9 La at 3.93 to 4.09 Å and 3 Ca (2 at 4.01 and 1 at 4.02 Å)", "La2": "2 Ru at 2.64 and 2.88 Å (178° apart), 9 La at 3.96 to 4.06 Å and 3 Ca (2 at 4.00 and 1 at 4.06 Å)", "La3": "2 Ru at 2.89 and 2.99 Å (97° apart), 8 La at 3.88 to 4.13 Å and 4 Ca (1 at 3.98, 2 at 4.03 and 1 at 4.04 Å)", "La4": "2 Ru at 2.65 and 2.76 Å (176° apart), 8 La at 3.93 to 4.09 Å and 4 Ca at 3.97 to 4.02 Å", "Ru1": "6 La at 2.73 to 2.89 Å [octahedron, angles 84 to 94°]", "Ru2": "5 La (1 at 2.64, 2 at 2.65 and 2 at 2.99 Å) and 1 Ca at 3.01 Å"}, "lowest_mixture_of_other_formulas": [{"formula": "La4Ru", "space_group": "I4_1/amd", "share_of_atoms": 0.5, "formation_energy_eV_per_atom": -0.244, "structure_is_from": "Alexandria"}, {"formula": "La2Ru", "space_group": "Pnma", "share_of_atoms": 0.3, "formation_energy_eV_per_atom": -0.319, "structure_is_from": "OQMD"}, {"formula": "Ca", "share_of_atoms": 0.2}], "energy_above_that_mixture_meV_per_atom": 42}, "structure": {"cell": {"a": 13.886, "b": 8.008, "c": 6.932, "beta": 109.2}, "sites": [["Ca", "2a", 0, 0, 0], ["Ca", "2a", 0.246, 0, 0.4882], ["La", "2a", 0.4987, 0, 0.9817], ["La", "2a", 0.7485, 0, 0.4918], ["La", "4b", 0.248, 0.2577, 0.9894], ["La", "4b", 0.4959, 0.2519, 0.4932], ["Ru", "2a", 0.6127, 0, 0.7279], ["Ru", "2a", 0.8797, 0, 0.2901]], "relaxed_in": "r²SCAN", "before_relaxation": {"source": "a calculated one from the Alexandria database", "space_group": "Cm", "cell": {"a": 13.861, "b": 7.973, "c": 6.92, "beta": 109.05}, "sites": [["Ca", "2a", 0, 0, 0], ["Ca", "2a", 0.2472, 0, 0.497], ["La", "2a", 0.4972, 0, 0.9916], ["La", "2a", 0.7472, 0, 0.498], ["La", "4b", 0.2482, 0.2555, 0.9988], ["La", "4b", 0.4964, 0.2511, 0.4962], ["Ru", "2a", 0.6132, 0, 0.7429], ["Ru", "2a", 0.8786, 0, 0.2826]]}}, "notes_on_the_results": {"notes": ["No lower state came from starting with parallel or opposed spins."]}, "run_times": {"relaxation_and_ground_state": ["The learned potential PET-MAD, first guess at the structure, which DFT may not use (10 atoms): 15 s on 4 vCPUs (AMD EPYC).", "r²SCAN single point, 2 runs (10 atoms): 30 s (100 k-points, light settings) and 89 s (30 k-points, spin-polarised) on 4 vCPUs (Intel Xeon).", "r²SCAN single point, 11 runs (10 atoms, 100 k-points, spin-polarised, light settings): 19 s to 1.7 min each on 16 vCPUs, summing to 9.6 min.", "r²SCAN relaxation, 2 runs (10 atoms): 33 s (216 k-points, 2 steps) and 82 s (120 k-points, 11 steps) on 16 vCPUs (Intel Xeon).", "r²SCAN single point with band energies (10 atoms, 135 k-points, bands at 150 k-points): 49 s on 16 vCPUs (Intel Xeon).", "Together these used 3.4 vCPU-hours."]}}